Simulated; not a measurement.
{"fragment": "NH2", "formula": "H2N", "covered_by": "NH*, 4 in the cell, or 3.9 a nm²", "face": "Ir(111)", "about": "Part of a network of reactions for the thermal atomic layer deposition of Ir on itself. The slab was cut from the crystal at rev-vdW-DF2's lattice (a = 3.859 Å), and is 11.1 Å thick, with its lowest 67% of atoms held. In rev-vdW-DF2's tests of this slab with Cl, CO and an adatom, a finer k-mesh than the energies' moved an energy of adsorption by up to 0.02 eV (1.0%), a wider cell (where the site was the same) by 0.05 eV (2.3%), and more held layers by 0.06 eV (2.9%), where the percentages are of those energies' mean size.", "method": "Plane-wave PAW DFT in our DFT code. rev-vdW-DF2 made the structures and vibrations, from starts that learned potentials proposed, and r²SCAN+rVV10, optB88-vdW and RPBE are single points on those structures. optB88-vdW is close kin to rev-vdW-DF2, so their agreement shows little. RPBE has no dispersion, so it binds large fragments too weakly, to the slab and to each other. A star marks what is adsorbed. Energies are electronic, with no zero-point energy unless they say so. PET-MAD ran with D3 dispersion. The slab is Ir96, with its lowest 64 atoms held, in a cell of 1.03 nm² by 27.5 Å, with a dipole correction. Its k-mesh is 2×2 shifted for structures and 3×3 shifted for energies, which are extrapolated from a Gaussian smearing of 0.2 eV. Each energy had a search for lower electronic states. rev-vdW-DF2's also tested for a magnet, and the other methods have spin only where it found one. In a bond or a structure the slab's atoms are marked (s) and the layer's (l), and z is from the slab's highest atom under the layer alone. Atoms count as bonded within 1.22 times the sum of their covalent radii plus 0.1 Å, and hollows of different stacking aren't told apart. Wavenumbers are with the slab held still, so by the reduced mass the stretch of a bond to one of its atoms is too low, by up to about half where that atom is much the lighter. The layer is held still too, so the stretch of a heavy atom's bond to one of its light atoms can be several times too low. The layer's copies are spectators, and whatever the equation names is added to them. Every structure has that same count, which stay whole on the slab but are arranged anew, and its energy is taken against the layer alone, as its own search arranged it, which needn't be the lowest way. What is added can squeeze the spectators into the rest of a small cell, which can cost more than on a wide face at this coverage. Only a metal atom that is added, bare or in a complex, may bond to spectators, and not if one of its ligands is their like. Any other bond to one counts as another species, and so as another step. Whether such a layer would form, or last at a process's temperature, isn't tested here.", "the_layer_alone_in_rev-vdW-DF2": {"copies_by_their_bonds": {"N to 3 Ir": 4}}, "known_errors": ["Against 9 binding energies of H, O and small molecules on Ru, Rh and Ir, derived from measurements, the mean absolute error was 0.33 eV (29% of the mean size) in rev-vdW-DF2, 0.49 (43%) in r²SCAN+rVV10, 0.33 (29%) in optB88-vdW and 0.29 (25%) in RPBE. In rev-vdW-DF2, all of them were too strong. RPBE's error is mostly that of NH₃ and two alkanes, which it binds too weakly or not at all. In rev-vdW-DF2, 7 differences between them of over 0.2 eV (0.61 on average) were 25% off, and 100% had the right sign. So rev-vdW-DF2 missed our pass mark (0.2 eV and 25%, with differences under 50% off and 85% right in sign). Trends between faces are barely tested. No measured case had a halogen, a precursor or a large ligand, or was on Mo or a compound.", "That check is of clean faces. Among spectators only two values were checked, water's binding among O on Ru and CO's barrier to burning among O on Rh (with 0.44 of a layer, against the measured 0.5), and the mean absolute error was 0.18 eV (20% of the mean size) in rev-vdW-DF2, 0.33 (37%) in r²SCAN+rVV10, 0.18 (21%) in optB88-vdW and 0.27 (30%) in RPBE. These are too few for a pass.", "A lower arrangement may exist. A fragment that is no step's reactant has seldom had such a start.", "Of 161 random states and tops on covered faces, a search twice as long from another seed found one lower by over 0.1 eV for 29 (18%), by 1.12 eV at most, and only a higher one for 25. It found one for 1 of the 2 that had none.", "In 14 random cases with no spin in the narrower cells, VASP's r²SCAN+rVV10 gave the saddles' heights over their two ends within 0.008 eV of this program's on average (1.0% of their mean size), and 0.04 eV at worst."], "search": "The learned potential PET-MAD relaxed 72 starts, and then 32 changes to the lowest. Some were set aside, as a spectator broke up (6 starts). Another learned potential relaxed the lowest again. DFT relaxed 4 of the proposed structures.", "reaction": "NH3(g) → NH2* + 0.5 H2(g)", "its_energy_eV": {"covered": {"rev-vdW-DF2": -0.08, "r²SCAN+rVV10": -0.19, "optB88-vdW": -0.06, "RPBE": 0.5, "range": "0.69 eV, 333% of their mean size (0.13 eV without RPBE)", "signs": "differ, but only by RPBE's"}, "clean": {"rev-vdW-DF2": -0.5, "r²SCAN+rVV10": -0.61, "optB88-vdW": -0.47, "RPBE": 0.08}}, "rise_from_the_clean_face_eV": {"rev-vdW-DF2": 0.42, "r²SCAN+rVV10": 0.42, "optB88-vdW": 0.41, "RPBE": 0.43, "range": "0.02 eV, 5% of their mean size (0.01 eV without RPBE)", "signs": "agree"}, "in_rev-vdW-DF2": {"bonded": "N to 2 Ir", "bonded_on_the_clean_face": "N to 2 Ir", "bonds_to_the_slab_Å": {"N1–Ir(s)": [2.09, 2.11]}, "own_bonds_Å": {"N1–H2": 1.02, "N1–H3": 1.02}, "bader_charge_e": -0.23, "bader_charges_e": {"N1": -0.96, "H2": 0.37, "H3": 0.36}, "work_function_eV": {"the_layer_alone": 4.2, "with_it": 3.74}, "wavenumbers_cm-1": "228 340 495 705 766 801 1468 3313 3422", "to_the_nearest_spectators_Å": ["H2–N(l) 2.84", "N1–N(l) 3.07", "N1–N(l) 5.01"], "structure_Å": "N1 0.00 0.00 1.66; H2 0.04 0.83 2.25; H3 0.01 -0.86 2.22; Ir(s) 1.21 0.01 -0.05; Ir(s) -1.46 0.08 0.13; N(l) 1.22 3.19 1.19; N(l) -2.94 -0.79 1.22; N(l) 3.92 -3.10 1.24"}, "run_times": ["a search for a fragment's layers with the learned potential PET-MAD (136 atoms): 1,955 s on 16 vCPUs (AMD EPYC).", "anneals by molecular dynamics, and relaxations with a learned potential, and not DFT (104 atoms): 105 s on one shared H100.", "relaxations with a learned potential, and not DFT, 2 runs (104 to 107 atoms): 1 s each on one shared H100.", "rev-vdW-DF2 relaxation of a slab in our DFT code, 9 runs (104 to 107 atoms): 64 to 289 s each on 16 vCPUs (AMD EPYC, Intel Xeon).", "rev-vdW-DF2 single point on a slab in our DFT code, with a search for lower electronic states, 3 runs (104 to 107 atoms): 67 to 559 s each on 16 vCPUs (AMD EPYC, Intel Xeon).", "a search for a fragment's poses with the learned potential PET-MAD (99 atoms): 102 s on 16 vCPUs (AMD EPYC).", "a search for a fragment's poses among spectators with the learned potential PET-MAD (107 atoms): 292 s on 16 vCPUs (Intel Xeon).", "r²SCAN+rVV10 single point on a slab in our DFT code, with a search for lower electronic states, 2 runs (104 to 107 atoms): 235 to 406 s each on 16 vCPUs (AMD EPYC).", "optB88-vdW single point on a slab in our DFT code, with a search for lower electronic states, 2 runs (104 to 107 atoms): 59 to 122 s each on 16 vCPUs (AMD EPYC).", "RPBE single point on a slab in our DFT code, with a search for lower electronic states, 2 runs (104 to 107 atoms): 54 to 70 s each on 16 vCPUs (AMD EPYC).", "rev-vdW-DF2 force constants of an adsorbate by finite differences in our DFT code (107 atoms): 717 s on 16 vCPUs (Intel Xeon)."]}